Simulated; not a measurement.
{"formula": "PdSO4", "space_group": "C2/c", "property": "point defect", "of": {"defect": "interstitial Cu"}, "method": {"name": "HSE06 supercell at one k-point, with the atoms held where r²SCAN left them after a search in PBEsol, and corrected for its size", "program": "VASP 6.6.1, with our DFT code for the band gap and the permittivities, and pydefect 0.10.1 for the correction", "known_error": "Twelve levels of V to Ni in five semiconductors, none an oxide or halide, lay 0.2 eV too near the valence band on average and up to 0.75."}, "notes": ["Charges from +3 to −1 were calculated, in a supercell of 48 atoms whose images lie 9.6 Å apart. There, at one mean-value k-point, away from Γ, VASP relaxed eleven defect structures with PBEsol, and then, with r²SCAN, the best at each charge that the defect held. A relaxation stops, often at its first step in the second functional, once it is predicted to gain under 4 meV more in the first or 8 meV in the second, and that gain is counted. One that runs out of steps may have up to 50 meV left. The size correction (after Kumagai and Oba) uses a static permittivity of 5.1 to 6.4 by axis.", "Where Cu has a partly filled d or f shell, its levels are less sure, since its structures and spins come from semilocal functionals, and a hybrid too can misplace such a shell. This method has missed carriers that trap themselves on low-spin Co in its oxides, so it may miss one on Pd here, and a level near a band edge may in truth be deeper.", "Each charge's spin was chosen at a k-point that splits degenerate levels, and in PBEsol unless another came close there, so a higher one may be the true one. Only its likeliest places were calculated, so a lower one may have been missed. Only the nearest neighbours are listed, so longer bonds may be left out.", "In such a compound of Pd, HSE06's gap may be too wide as well as too narrow, and the levels' depths err with it.", "The remaining notes are on the crystal's structure and ground state.", "In our tests on compounds of Rh, Ir, Pd, Pt or Au with oxygen or a halogen, the gap in r²SCAN was typically 30 to 50% narrower than HSE06's, which may itself be too wide."], "caution": "Some of these results are doubtful; see the notes after them.", "structure": {"cell": {"a": 7.471, "b": 6.02, "c": 7.691, "beta": 99.67}, "sites": [["Pd", "4c", 0.25, 0.25, 0], ["S", "4e", 0, 0.0779, 0.25], ["O", "8f", 0.0135, 0.2173, 0.0932], ["O", "8f", 0.1682, 0.0577, 0.7856]], "relaxed_in": "r²SCAN", "starting_structure": "a calculated one from the Materials Project"}, "values": {"host_band_gap_eV": 3.15, "stable_charges": [1, 0], "transition_levels": [{"charges": "+1/0", "above_valence_band_eV": 1.93, "below_conduction_band_eV": 1.22}]}, "ground_state": {"method": "r²SCAN", "program": "our DFT code", "energy_above_hull_meV_per_atom": 9, "magnetic_order": "none"}, "notes_on_the_results": {"notes": ["VASP then ran HSE06 on three of the defect's structures and on the perfect cell, with the atoms held. Those are the states that were stable in r²SCAN or might become so, with any other spin that lay lowest in PBEsol but that neither of the two could hold, and the hybrid hasn't tested any other charge. The valence-band top is the perfect cell's highest level, moved by r²SCAN's step from its k-point to the true top, and the gap of 3.2 eV is HSE06's by our DFT code.", "As the Fermi level rises through the gap, the defect's charge goes from +1 to 0. (+1/0) lies 1.93 eV above the valence-band top and 1.22 eV below the conduction-band bottom. No negative state was found to be stable in the gap.", "Counting from the valence-band top, the study from r²SCAN's energies, in the same gap, has (+2/+1) at 0.40 eV; (+1/0) at 1.88 eV. Not all of that study's levels are settled.", "At a charge of +1, it has 2 O at 1.89 to 1.95 Å. At a charge of 0, with one unpaired electron and 84% of the atoms' spin on one Pd, it has 2 O at 1.90 to 1.95 Å.", "At a charge of +2, HSE06 leaves a force of 0.8 eV/Å, net of any in the perfect cell, on an atom of a localised state that misses being stable by 0.09 eV, so that state might gain up to some tenths of an eV by relaxing.", "The remaining notes are on the crystal's structure and ground state.", "The crystal lies 9 meV per atom above another structure of this formula, one from OQMD in space group P4_2/m."]}, "run_times": {"this_property": ["Our DFT code, r²SCAN single point (12 atoms, 63 k-points): 6 s on 4 vCPUs (Intel Xeon Platinum 8488C).", "Our DFT code, HSE06 single point (12 atoms, 108 k-points): 41 s on 16 vCPUs (Intel Xeon).", "Our DFT code, r²SCAN single point with band energies (12 atoms, 108 k-points, bands at 4 k-points): 6 s on 4 vCPUs (AMD EPYC 9R45).", "Our DFT code, r²SCAN DFPT Γ-point phonons, permittivity and Born charges with their ground state (12 atoms, 147 k-points, further k-points of its own for the field's response): 6.8 min on 4 vCPUs (AMD EPYC 7R43).", "pydefect, finite-size charge corrections, 15 runs: 2 to 3 s each on 4 vCPUs (AMD EPYC), summing to 35 s.", "Its runs, timed or not, include those on the perfect crystal, and the semilocal search for the defect's structures."]}}